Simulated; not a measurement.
{"formula": "Li4PuO5", "space_group": "I4/m", "property": "effective masses", "method": {"name": "r²SCAN without spin–orbit coupling or phonons, as the bare bands' conductivity masses, averaged over each edge's carriers at 300 K", "program": "The DFT code and BoltzTraP2 26.3.1"}, "notes": ["A carrier's mass is the harmonic mean over directions.", "The distance to the next band is the least at one k-point, among the states within 0.1 eV of the edge.", "The masses are averaged over magnetic domains.", "The moments are held in their order, which a real crystal may have lost at 300 K. Another order, even of nearly the same energy, can halve or double a heavy mass.", "In reality an actinide's 5f bands are much changed by spin–orbit coupling and by correlation, which are left out, so the figures for any edge that is made of them are only a rough guide.", "The remaining notes are on the crystal's structure and ground state.", "A partly filled 5f shell has several states in r²SCAN, and a calculation can end in one that is up to 0.1 eV per atom above the lowest, with another gap and another ranking of the magnetic orders.", "r²SCAN puts the filled 5f levels of plutonium too high and the empty ones too low, so the real gap may be much wider than r²SCAN's, as it was by 1.5 to 2 eV in our tests of three dioxides.", "With spin–orbit coupling a gap in r²SCAN is usually too narrow, so it needn't be nearer the real one than the gap without.", "r²SCAN can choose the wrong magnetic order, or give one to a crystal that really has none."], "caution": "Some of these results are doubtful; see the notes after them.", "structure": {"cell": {"a": 6.62, "c": 4.438}, "sites": [["Li", "8h", 0.1922, 0.4135, 0], ["Pu", "2a", 0, 0, 0], ["O", "2b", 0, 0, 0.5], ["O", "8h", 0.0874, 0.7133, 0]], "relaxed_in": "r²SCAN", "starting_structure": "a calculated one from the Alexandria database"}, "values": {"electron_mass_mₑ": 7.6, "electron_masses_by_direction_mₑ": {"in the ab plane": 14, "along c": 4.0}, "electron_density_of_states_mass_mₑ": 9.9, "effective_density_of_conduction_states_at_300_K_per_cm3": 7.8e+20, "distance_to_the_next_conduction_band_of_its_spin_eV": 0.13, "hole_mass_mₑ": 29, "hole_masses_by_direction_mₑ": {"in the ab plane": 26, "along c": 39}, "hole_density_of_states_mass_mₑ": 18, "effective_density_of_valence_states_at_300_K_per_cm3": 1.9e+21, "distance_to_the_next_valence_band_of_its_spin_eV": 0.76}, "ground_state": {"method": "r²SCAN", "program": "dft", "energy_above_hull_meV_per_atom": 0, "magnetic_order": "antiferromagnetic"}, "notes_on_the_results": {"notes": ["The gap of these bands, 0.95 eV, is well under HSE06's, 2.81, so their edges may be other states than the real ones, or have other shapes.", "The magnetic cell is twice as large as the crystal's primitive cell. That folds the bands, so the next band can be the same one, brought from another wavevector.", "The remaining notes are on the crystal's structure and ground state.", "The ground state's moments on plutonium are the spins alone, without the orbital moments that spin–orbit coupling brings. The real moments on plutonium, and their order, may be quite different, or they may vanish.", "In its magnetic order, a distortion strains the crystal by up to 0.5% and shifts atoms by up to 0.02 Å, which is averaged out in the structure that is given."], "on_the_method": {"known_error": "We have no test on magnets or on bands as narrow as its electrons' and holes', whose masses depend strongly on the functional, and whose real carriers often hop as small polarons."}}, "run_times": {"this_property": ["r²SCAN single point with band energies, 5 runs (20 atoms, 216 k-points, spin-polarised): from 21 s (bands at 1 k-point) to 39 s (bands at 320 k-points) on 16 vCPUs (AMD EPYC), summing to 2.7 min.", "BoltzTraP2, band interpolation and Boltzmann transport (20 atoms, 6 bands, 425 irreducible k-points): 5 s on 4 vCPUs (Intel Xeon).", "Together these used 44 vCPU-minutes."]}}